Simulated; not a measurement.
{"series": "A free film of tetragonal (P4₂/nmc) ZrO2 with (101) faces, 6 layers of cations thick, at its crystal's own lattice, with both faces ended alike", "what_changes": "the ending", "about": "These values are gathered from the members' own records, and the series may have further members that aren't given here. A pair of members is compared in the methods that have both. The methods disagree on it if two put it in opposite orders, each by more than any stated margin, and it's otherwise too close to tell if one is within that margin. Signs are counted likewise. A percentage is null where the mean size is within the margin. Agreement between methods doesn't show that they're right.", "quantities": [{"quantity": "the film's gap, in eV", "methods_and_checks": [{"for": ["bare"], "about": "Single points, in VASP unless another code is named, on r²SCAN+rVV10 structures that the learned potential PET-MAD searched, at 0 K with static nuclei. One-shot HSE06 is HSE06's energy and levels on r²SCAN+rVV10's orbitals, without self-consistency. The crystals' ionisation energies in HSE06, one-shot or self-consistent, against 9 from photoemission on oxides and GaN: 7% off on average (our mark is 10%), and 3 are too large in size; the changes between them are 71% off (mark 50%), and 24 of 27 go the right way. This missed our marks. A search with twice the effort, from another seed, found a lower form, by over 0.02 J/m², in 0 of 40 bare films that keep their phase. The largest gain was 0.00 J/m², or 0% of their mean surface energy. The records give the forms so found, but a film with no such start may have missed as much. One-shot gaps are wider than self-consistent ones by 10% in TiO2, 32% in CeO2, and within 5% of them in our other compounds that had both."}, {"for": ["2 × (H2O taken up) on each face"], "about": "Single points, in VASP unless another code is named, on r²SCAN+rVV10 structures that the learned potential PET-MAD searched, at 0 K with static nuclei. One-shot HSE06 is HSE06's energy and levels on r²SCAN+rVV10's orbitals, without self-consistency. The crystals' ionisation energies in HSE06, one-shot or self-consistent, against 9 from photoemission on oxides and GaN: 7% off on average (our mark is 10%), and 3 are too large in size; the changes between them are 71% off (mark 50%), and 24 of 27 go the right way. This missed our marks. A search with twice the effort, from another seed, found a lower form, by over 0.02 J/m², in 3 of 34 films with an ending or moved ions that keep their phase. The largest gain was 0.09 J/m², or 8% of their mean surface energy. The records give the forms so found, but a film with no such start may have missed as much. With hydrogen on the faces, the levels depend on which of several nearly tied arrangements is lowest. In 33 of our first 94 watered films with several forms, those within 0.1 eV of each other differed by over 0.5 eV in the vacuum's step, and by up to 1.9 eV, or 30% of an ionisation energy. One-shot gaps are wider than self-consistent ones by 10% in TiO2, 32% in CeO2, and within 5% of them in our other compounds that had both."}], "members": [{"member": "bare", "r²SCAN+rVV10": 4.21, "one-shot HSE06": 5.44}, {"member": "2 × (H2O taken up) on each face", "r²SCAN+rVV10": 4.61, "one-shot HSE06": 5.9}], "agreement": {"margin": 0.05, "one-shot HSE06 against r²SCAN+rVV10": {"on_each_member's_sign": {"agree": 2, "disagree": 0}, "on_each_pair's_order": {"agree": 1, "disagree": 0}, "mean_difference": 1.26, "mean_absolute_difference_as_percent_of_the_mean_size": 28.6, "mean_absolute_difference_in_changes_between_members_as_percent_of_their_mean_size": 15.0}}}, {"quantity": "the crystal's ionisation energy through the film's faces, as their mean, in eV", "methods_and_checks": [{"for": ["bare"], "about": "Single points, in VASP unless another code is named, on r²SCAN+rVV10 structures that the learned potential PET-MAD searched, at 0 K with static nuclei. One-shot HSE06 is HSE06's energy and levels on r²SCAN+rVV10's orbitals, without self-consistency. The crystals' ionisation energies in HSE06, one-shot or self-consistent, against 9 from photoemission on oxides and GaN: 7% off on average (our mark is 10%), and 3 are too large in size; the changes between them are 71% off (mark 50%), and 24 of 27 go the right way. This missed our marks. A search with twice the effort, from another seed, found a lower form, by over 0.02 J/m², in 0 of 40 bare films that keep their phase. The largest gain was 0.00 J/m², or 0% of their mean surface energy. The records give the forms so found, but a film with no such start may have missed as much. One-shot gaps are wider than self-consistent ones by 10% in TiO2, 32% in CeO2, and within 5% of them in our other compounds that had both."}, {"for": ["2 × (H2O taken up) on each face"], "about": "Single points, in VASP unless another code is named, on r²SCAN+rVV10 structures that the learned potential PET-MAD searched, at 0 K with static nuclei. One-shot HSE06 is HSE06's energy and levels on r²SCAN+rVV10's orbitals, without self-consistency. The crystals' ionisation energies in HSE06, one-shot or self-consistent, against 9 from photoemission on oxides and GaN: 7% off on average (our mark is 10%), and 3 are too large in size; the changes between them are 71% off (mark 50%), and 24 of 27 go the right way. This missed our marks. A search with twice the effort, from another seed, found a lower form, by over 0.02 J/m², in 3 of 34 films with an ending or moved ions that keep their phase. The largest gain was 0.09 J/m², or 8% of their mean surface energy. The records give the forms so found, but a film with no such start may have missed as much. With hydrogen on the faces, the levels depend on which of several nearly tied arrangements is lowest. In 33 of our first 94 watered films with several forms, those within 0.1 eV of each other differed by over 0.5 eV in the vacuum's step, and by up to 1.9 eV, or 30% of an ionisation energy. One-shot gaps are wider than self-consistent ones by 10% in TiO2, 32% in CeO2, and within 5% of them in our other compounds that had both."}], "members": [{"member": "bare", "r²SCAN+rVV10": 7.57, "one-shot HSE06": 8.29}, {"member": "2 × (H2O taken up) on each face", "r²SCAN+rVV10": 6.98, "one-shot HSE06": 7.69}], "agreement": {"margin": 0.05, "one-shot HSE06 against r²SCAN+rVV10": {"on_each_member's_sign": {"agree": 2, "disagree": 0}, "on_each_pair's_order": {"agree": 1, "disagree": 0}, "mean_difference": 0.715, "mean_absolute_difference_as_percent_of_the_mean_size": 9.8, "mean_absolute_difference_in_changes_between_members_as_percent_of_their_mean_size": 1.7}}}, {"quantity": "the mean surface stress, in N/m", "methods_and_checks": [{"for": ["bare"], "about": "Single points, in VASP unless another code is named, on r²SCAN+rVV10 structures that the learned potential PET-MAD searched, at 0 K with static nuclei. One-shot HSE06 is HSE06's energy and levels on r²SCAN+rVV10's orbitals, without self-consistency. It hasn't been checked against measurements. A search with twice the effort, from another seed, found a lower form, by over 0.02 J/m², in 0 of 40 bare films that keep their phase. The largest gain was 0.00 J/m², or 0% of their mean surface energy. The records give the forms so found, but a film with no such start may have missed as much."}, {"for": ["2 × (H2O taken up) on each face"], "about": "Single points, in VASP unless another code is named, on r²SCAN+rVV10 structures that the learned potential PET-MAD searched, at 0 K with static nuclei. One-shot HSE06 is HSE06's energy and levels on r²SCAN+rVV10's orbitals, without self-consistency. It hasn't been checked against measurements. A search with twice the effort, from another seed, found a lower form, by over 0.02 J/m², in 3 of 34 films with an ending or moved ions that keep their phase. The largest gain was 0.09 J/m², or 8% of their mean surface energy. The records give the forms so found, but a film with no such start may have missed as much."}], "members": [{"member": "bare", "r²SCAN+rVV10": 4.92}, {"member": "2 × (H2O taken up) on each face", "r²SCAN+rVV10": 3.2}]}]}